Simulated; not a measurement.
{"formula": "TiPt3", "space_group": "Pm-3m", "property": "Bader charges", "method": {"name": "r²SCAN, with Bader's analysis of the density", "program": "our DFT code", "known_error": "In our tests on over 100 crystals, our DFT code's and VASP's mean charges of an element differed by 0.01 e in the median, and by about 0.3 e at most, in perchlorates, where our DFT code's match a calculation with all the electrons."}, "notes": ["A Bader charge is not an oxidation state: in a salt it's usually smaller, and in an alloy it also counts how the atoms share the space.", "Our own script averages the atoms' charges, and gives any maximum of the density on a bond between two like atoms of a non-metal or metalloid to those atoms.", "Electrons between the atoms, as in an electride, count as an atom's unless the density has a maximum there.", "The values leave out spin–orbit coupling."], "values": {"mean_charges_e": {"Ti": 1.7, "Pt": -0.57}, "mean_basin_volumes_Å3": {"Ti": 8.8, "Pt": 17.1}}, "structure": {"cell": {"a": 3.921}, "sites": [["Ti", "1a", 0, 0, 0], ["Pt", "3c", 0, 0.5, 0.5]], "relaxed_in": "r²SCAN", "starting_structure": "a measured one from the Crystallography Open Database"}, "ground_state": {"method": "r²SCAN", "program": "our DFT code", "energy_above_hull_meV_per_atom": 0, "magnetic_order": "none"}, "run_times": {"this_property": ["Our DFT code, r²SCAN single point with Bader charges (4 atoms, 3,456 k-points): 14 s on 4 vCPUs (Intel Xeon)."]}}